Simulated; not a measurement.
{"formula": "Ga3BN4", "space_group": "Cm", "property": "Seebeck coefficient against doping and temperature", "of": {"carriers": "holes"}, "method": {"name": "Boltzmann equation at a constant relaxation time, on HSE06's bands with spin–orbit coupling, as our own script fitted them to its levels and r²SCAN's", "program": "The DFT code and BoltzTraP2 26.3.1"}, "notes": ["BoltzTraP2 interpolated the bands from 260 k-points that symmetry leaves distinct, and misses further points near the edges by about 2 meV.", "Each mass is that of one parabolic band with as many holes and the same conductivity or Seebeck coefficient.", "The values without an axis are for grains of all orientations side by side. In so low a symmetry the axes are the conductivity's principal ones, which are found anew at each doping and temperature.", "While one sign of carrier conducts, the coefficient depends on how the relaxation time changes with energy, and not on its length. The second set of values has scattering in proportion to the density of states, which in doped crystals missed measurements by more, nearly always falling short, and sometimes had the wrong sign.", "Doping only moves the Fermi level in the static crystal's bands, which is crude at 10²¹ per cm³. Phonon drag and polarons are left out, and whether the crystal can be so doped or so heated isn't calculated.", "The remaining notes are on the crystal's structure and ground state.", "The gap in r²SCAN is typically 20 to 30% too narrow, by our tests."], "caution": "Some of these results are doubtful; see the notes after them.", "structure": {"cell": {"a": 11.122, "b": 3.045, "c": 5.264, "beta": 117}, "sites": [["Ga", "2a", 0, 0, 0], ["Ga", "2a", 0.2404, 0, 0.5795], ["Ga", "2a", 0.4822, 0, 0.4809], ["B", "2a", 0.7351, 0, 0.0501], ["N", "2a", 0.0517, 0, 0.3894], ["N", "2a", 0.2871, 0, 0.256], ["N", "2a", 0.5748, 0, 0.8993], ["N", "2a", 0.8011, 0, 0.8373]], "relaxed_in": "r²SCAN", "starting_structure": "an ordered model of a disordered alloy, made by putting other elements into a structure from the Materials Project or the Crystallography Open Database and relaxing it with the learned potential PET-OMat"}, "values": {"net_doping_per_cm3": [1e+18, 1e+19, 1e+20, 1e+21], "seebeck_coefficient_microvolt_per_K": {"300 K": [493, 298, 124, 53], "600 K": [596, 399, 214, 106], "900 K": [680, 482, 293, 156]}, "seebeck_coefficient_with_scattering_by_density_of_states_microvolt_per_K": {"300 K": [436, 242, 78, -6], "600 K": [527, 330, 143, 17], "900 K": [586, 389, 197, 52]}, "seebeck_coefficient_by_axis_microvolt_per_K": {"best conducting": {"300 K": [486, 290, 114, 32], "600 K": [575, 378, 189, 77], "900 K": [646, 448, 258, 127]}, "second": {"300 K": [514, 319, 149, 77], "600 K": [644, 447, 264, 137], "900 K": [737, 539, 347, 184]}, "third": {"300 K": [520, 324, 151, 63], "600 K": [637, 440, 251, 125], "900 K": [718, 521, 329, 176]}}, "conductivity_over_relaxation_time_1e18_per_ohm_m_s": {"300 K": [0.037, 0.36, 3.2, 19], "600 K": [0.029, 0.29, 2.7, 19], "900 K": [0.024, 0.24, 2.3, 19]}, "conductivity_over_relaxation_time_by_axis_1e18_per_ohm_m_s": {"best conducting": {"300 K": [0.083, 0.81, 6.8, 27], "600 K": [0.059, 0.58, 5.2, 27], "900 K": [0.043, 0.43, 4.0, 26]}, "second": {"300 K": [0.015, 0.15, 1.4, 18], "600 K": [0.015, 0.15, 1.5, 18], "900 K": [0.016, 0.16, 1.6, 18]}, "third": {"300 K": [0.013, 0.13, 1.3, 13], "600 K": [0.014, 0.14, 1.4, 13], "900 K": [0.014, 0.14, 1.4, 13]}}, "fermi_level_below_the_valence_band_top_eV": {"300 K": [-0.09, -0.02, 0.06, 0.25], "600 K": [-0.23, -0.11, 0.02, 0.23], "900 K": [-0.41, -0.23, -0.04, 0.2]}, "conductivity_mass_in_electron_masses": {"300 K": [0.77, 0.78, 0.88, 1.5], "600 K": [0.97, 0.97, 1.0, 1.5], "900 K": [1.2, 1.2, 1.2, 1.5]}, "seebeck_mass_in_electron_masses": {"300 K": [1.0, 1.0, 1.0, 1.8], "600 K": [1.1, 1.1, 1.2, 1.9], "900 K": [1.4, 1.4, 1.5, 2.2]}, "highest_power_factor_over_relaxation_time_1e10_W_per_m_K2_s": {"300 K": 5.4, "600 K": 22, "900 K": 46}, "doping_at_that_power_factor_per_cm3": {"300 K": 1e+21, "600 K": 1e+21, "900 K": 1e+21}, "seebeck_coefficient_at_that_power_factor_microvolt_per_K": {"300 K": 53, "600 K": 106, "900 K": 156}, "with_a_coefficient_of_at_least_100_microvolt_per_K": {"highest_power_factor_over_relaxation_time_1e10_W_per_m_K2_s": {"300 K": 5.1}, "doping_at_that_power_factor_per_cm3": {"300 K": 7e+19}, "seebeck_coefficient_at_that_power_factor_microvolt_per_K": {"300 K": 149}}, "gap_of_these_bands_eV": 3.64}, "ground_state": {"method": "r²SCAN", "program": "dft", "energy_above_hull_meV_per_atom": 271, "magnetic_order": "none"}, "notes_on_the_results": {"notes": ["The bands are r²SCAN's, corrected by a fit to HSE06's own levels at 73 k-points. Near the edges the fit misses a point that is left out of it by about 2 meV, on average.", "The bands have a gap of 3.64 eV, against a gap of 2.77 eV in r²SCAN with spin–orbit coupling.", "Within 0.3 eV of their top, the valence bands have maxima at Γ (one valley) and at Γ (one valley, 0.23 eV lower).", "The highest power factor is sought among the dopings of 10¹⁷ to 10²¹ per cm³ that give the coefficient the carriers' own sign, and leave the Fermi level within 0.5 eV of the gap. At 300, 600 and 900 K it is still rising at one of those limits. At 300 K its coefficient is under 100 μV/K in size, so the carriers' own conduction of heat would leave a poor thermoelectric.", "The remaining notes are on the crystal's structure and ground state.", "Another structure of this formula, one from the Materials Project in space group P-43m, lies 45 meV per atom below the crystal."], "on_the_method": {"known_error": "In our only tests with gaps over 1 eV in r²SCAN, on three oxides and TiCoSb, whose gaps reach 2.2 eV, it fell short of all 14 measured coefficients, typically by a third."}}, "run_times": {"this_property": ["r²SCAN+SOC single point with band energies, 5 runs (8 atoms, 135 k-points): from 5 s (bands at 8 k-points) to 14 s (bands at 137 k-points) on 16 vCPUs (AMD EPYC), summing to 47 s.", "Gaussian-process model of a hybrid's correction to the bands, 3 runs: 1 to 2 s each on 4 vCPUs, summing to 5 s.", "HSE06+SOC single point with band energies, 2 runs (8 atoms, 72 k-points, light settings): 64 s (bands at 20 k-points) and 74 s (bands at 28 k-points) on 16 vCPUs (AMD EPYC).", "BoltzTraP2, band interpolation and Boltzmann transport (8 atoms, 10 bands, 260 irreducible k-points): 10 s on 4 vCPUs (AMD EPYC).", "BoltzTraP2, band interpolation and search for valleys (8 atoms, 10 bands, 260 irreducible k-points): 6 s on 4 vCPUs (AMD EPYC).", "Together these used 51 vCPU-minutes."]}}